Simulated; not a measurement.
{"material": "amorphous SiO₂/largely crystalline HfO₂ with an oxide layer of 75% Li and 25% Sr", "family": "dipole layers between amorphous silica and largely crystalline hafnia", "design": {"dopant": "Sr", "codopant": "Li", "share": 75}, "added_cations_1e14_per_cm2": {"Li": 5.44, "Sr": 1.81}, "method": "Learned potentials made this structure. NEP89 quenched the two films, and PET-MAD relaxed them, and then, with every mass set to 25 u, melted the middle of the stack at 5000 K, held it at 3200 K for 4.5 ps, cooled it to 1400 K in 9 ps and then to 100 K, and relaxed it. r²SCAN at 500 eV (PAW, Γ point, dipole correction) then relaxed it for up to 12 steps, towards 0.12 eV/Å. Atoms tagged 0 stayed where the potentials put them, and those tagged 2 moved as one body. The undoped stacks' and crystalline oxides' values were calculated beforehand in the DFT code, with the same PAW files. A threshold shift is the vacuum step of a blank, which is the same stack with a layer of HfO₂, less this stack's.", "check_against_measurements": "This method missed its check: for six elements, differences between mean shifts were 0.32 V off, where 0.25 was allowed and predicting no change gives 0.44. That supports a large change's direction, and not its size. The other quantities are unchecked. No measured shift was compared for Li. Measured with Sr alone, in other stacks: the most negative of five caps of unknown dose (Kirsch et al., Applied Physics Letters, 2008), whose shifts were 0.25 to 0.6 V in size (Sivasubramani et al., VLSI Symposium 2007).", "limits": "There is no silicon channel, gate metal or fixed charge, and the layer was put at the interface by hand. The potentials have no explicit long-range electrostatics. PET-MAD's energies favour large dipoles more than r²SCAN's do, so it probably exaggerates differences between layers. The slab's free faces can set its gap. The melt's height is fixed by an assumed volume for each oxide, which the added thickness mostly repeats.", "note": "This is one small glass. Its step scatters from glass to glass by 0.6 to 1.2 V, depending on the layer, so only the mean of many is a prediction. A state's shares are as the DFT code divides it among the atoms, and another division would give other shares.", "zero_of_the_shifts": "The blank only adds HfO₂ to HfO₂, which should shift nothing, yet its vacuum step lies 0.26 ± 0.05 V from that of the stack with no layer, for an unknown cause. So the zero of these shifts is unsure by about that much, and those from the blank were mostly more negative than the measured ones.", "threshold_shift_of_all_cells_V": {"mean": -1.035, "standard_error": 0.076, "cells": 128, "mean_from_the_stack_with_no_layer": -0.77}, "r2SCAN": {"vacuum_step_hafnia_less_silica_eV": -0.609, "slab_gap_eV": 4.227, "highest_filled_state_shares": {"O": 0.94, "Si": 0.03, "Hf": 0.01, "Sr": 0.0, "Li": 0.02}, "lowest_empty_state_shares": {"O": 0.41, "Si": 0.0, "Hf": 0.57, "Sr": 0.01, "Li": 0.01}, "threshold_shift_V": -0.493, "largest_force_left_eV_per_angstrom": 0.064, "dopants": {"Li": {"effective_coordination_number": 3.11, "oxygen_bond_angstrom": 1.919, "share_of_its_oxygens_on_Si": 0.76, "share_of_its_oxygens_on_Hf": 0.47}, "Sr": {"effective_coordination_number": 5.71, "oxygen_bond_angstrom": 2.63, "share_of_its_oxygens_on_Si": 0.0, "share_of_its_oxygens_on_Hf": 1.0}}, "Si_O_Si_bridges": 43, "oxygens_on_one_Si": 11, "O_O_bonds": 0}, "structure_from_the_learned_potentials": {"cell_angstrom": [10.5, 10.5, 28.0], "elements": "O Si O Si O O Si Si O Si O Si O O O O Si O O O O Si Si O O O Si O O O O O Si O O O O Si O O O O Si O O Si Si Si O O O Si O O Si O O O O O O Si Si O O O O O Si Si Si Si O O O O O Hf O Hf O Hf O O O O Hf O O O Hf O O O Hf Hf O O O O O Hf O O O Hf O O O O O Hf Hf Hf Hf Hf Hf O O Hf O O O O Hf Hf O Hf O O Hf O Hf O O O O Hf Hf Hf O O O O Sr Li O O O Li Li Sr Li O Li Li O", "tags": "1100011110000011101010000110011010101000100101000000110010011111111111001212111211112212122112111112212212221221121221222122121222221111221212111111111111111", "positions_angstrom": [[7.651, 9.385, 14.095], [7.494, 2.716, 11.329], [5.775, 4.204, 5.634], [0.482, 7.724, 6.278], [7.397, 4.171, 7.644], [2.844, 3.561, 9.989], [4.867, 0.621, 11.547], [5.443, 1.95, 15.478], [6.791, 3.874, 12.307], [7.151, 4.893, 6.198], [1.87, 5.605, 8.513], [2.647, 4.184, 8.523], [4.549, 8.046, 6.536], [10.038, 4.964, 7.509], [7.13, 2.712, 9.723], [5.732, 5.923, 11.144], [5.665, 7.052, 9.991], [0.224, 9.252, 5.733], [7.101, 7.841, 9.984], [6.677, 8.81, 7.648], [1.013, 0.304, 12.854], [1.114, 0.074, 6.186], [10.056, 5.0, 5.878], [2.691, 8.866, 8.439], [0.391, 0.531, 7.554], [0.111, 5.377, 12.654], [2.713, 2.992, 11.51], [0.072, 7.45, 7.853], [1.223, 1.496, 5.405], [10.155, 5.854, 10.027], [1.392, 3.265, 14.599], [8.544, 4.627, 5.374], [3.291, 9.102, 9.961], [0.797, 4.043, 5.398], [1.152, 2.759, 11.784], [3.434, 2.932, 5.689], [7.452, 10.261, 10.193], [5.918, 7.465, 7.167], [4.088, 4.281, 7.788], [10.306, 6.548, 5.396], [5.964, 5.958, 13.705], [8.363, 1.619, 7.739], [0.286, 5.98, 8.534], [8.969, 3.762, 11.084], [2.669, 10.062, 6.239], [6.754, 5.503, 12.392], [9.507, 0.617, 8.362], [7.537, 9.067, 8.994], [5.611, 6.534, 8.459], [2.092, 7.518, 6.226], [8.942, 9.605, 8.466], [4.738, 3.371, 6.592], [8.514, 1.477, 11.965], [9.802, 1.073, 9.875], [7.131, 2.637, 8.129], [1.788, 3.089, 7.651], [0.792, 8.124, 12.954], [5.706, 2.26, 7.362], [6.842, 6.506, 6.23], [8.232, 6.107, 12.053], [3.581, 1.64, 11.827], [8.825, 0.236, 10.962], [6.068, 9.725, 14.07], [4.255, 7.808, 10.333], [5.298, 8.554, 14.936], [5.227, 9.935, 12.633], [6.06, 1.699, 11.614], [1.985, 9.269, 10.884], [0.836, 9.416, 12.08], [9.56, 5.243, 11.472], [1.808, 2.898, 6.014], [3.081, 8.616, 6.873], [9.171, 3.119, 14.147], [1.971, 9.08, 22.622], [2.958, 3.163, 18.168], [5.472, 9.078, 22.618], [5.508, 10.485, 18.946], [0.252, 0.751, 18.281], [8.73, 5.265, 18.883], [3.722, 2.68, 22.185], [1.793, 5.365, 18.913], [3.92, 1.523, 18.448], [6.679, 2.915, 16.063], [4.61, 2.801, 14.392], [3.724, 4.15, 20.794], [7.224, 4.149, 20.803], [4.908, 6.657, 15.469], [1.98, 6.637, 22.567], [0.171, 9.72, 17.068], [0.221, 4.153, 20.806], [7.221, 2.676, 22.189], [3.262, 6.144, 14.282], [4.45, 1.303, 16.562], [8.971, 6.636, 22.574], [7.198, 1.101, 18.497], [10.414, 4.504, 18.112], [3.912, 7.021, 17.293], [6.68, 6.028, 16.622], [5.731, 2.642, 18.551], [1.975, 3.829, 22.614], [7.226, 1.424, 20.603], [8.988, 9.563, 15.7], [3.73, 6.678, 20.608], [0.214, 1.427, 20.608], [9.36, 7.59, 15.01], [5.474, 5.267, 21.091], [0.219, 9.398, 20.809], [7.225, 6.676, 20.612], [8.94, 4.468, 16.45], [3.72, 9.398, 20.802], [8.97, 3.827, 22.622], [3.145, 4.123, 14.546], [6.953, 4.213, 17.837], [3.723, 7.929, 22.195], [3.663, 5.048, 18.156], [0.221, 7.932, 22.202], [8.972, 5.268, 21.098], [6.071, 0.734, 14.662], [5.473, 1.384, 22.554], [7.222, 7.928, 22.199], [3.721, 1.423, 20.603], [8.971, 0.182, 19.055], [7.224, 9.396, 20.804], [5.473, 6.634, 22.568], [0.231, 2.004, 13.529], [0.22, 2.68, 22.192], [8.302, 2.77, 18.222], [5.473, 0.012, 21.085], [0.224, 6.679, 20.617], [8.97, 9.08, 22.626], [1.97, 0.016, 21.091], [5.469, 3.826, 22.615], [8.733, 6.612, 16.524], [7.921, 0.589, 16.666], [3.395, 4.14, 12.467], [8.154, 8.363, 17.236], [1.97, 1.388, 22.559], [8.97, 0.016, 21.092], [8.807, 2.401, 15.97], [1.975, 5.269, 21.092], [2.12, 0.255, 18.88], [8.968, 1.385, 22.566], [0.154, 6.201, 17.126], [5.521, 5.28, 18.946], [6.15, 7.86, 18.579], [10.164, 4.665, 14.319], [4.343, 10.349, 10.178], [4.165, 4.68, 16.246], [0.116, 2.516, 17.312], [5.139, 2.994, 12.656], [9.45, 7.624, 13.122], [1.565, 7.888, 18.142], [4.156, 6.01, 12.492], [9.745, 9.522, 11.467], [10.419, 2.757, 10.417], [1.467, 6.564, 13.298], [9.876, 0.85, 15.034]]}, "structure_after_r2SCAN": {"cell_angstrom": [10.5, 10.5, 28.0], "elements": "O Si O Si O O Si Si O Si O Si O O O O Si O O O O Si Si O O O Si O O O O O Si O O O O Si O O O O Si O O Si Si Si O O O Si O O Si O O O O O O Si Si O O O O O Si Si Si Si O O O O O Hf O Hf O Hf O O O O Hf O O O Hf O O O Hf Hf O O O O O Hf O O O Hf O O O O O Hf Hf Hf Hf Hf Hf O O Hf O O O O Hf Hf O Hf O O Hf O Hf O O O O Hf Hf Hf O O O O Sr Li O O O Li Li Sr Li O Li Li O", "tags": "1100011110000011101010000110011010101000100101000000110010011111111111001212111211112212122112111112212212221221121221222122121222221111221212111111111111111", "positions_angstrom": [[7.45, 9.496, 13.959], [7.406, 2.728, 11.327], [5.775, 4.204, 5.634], [0.482, 7.724, 6.278], [7.397, 4.171, 7.644], [2.838, 3.544, 9.961], [4.754, 0.667, 11.495], [5.19, 2.006, 15.386], [6.683, 3.89, 12.277], [7.151, 4.893, 6.198], [1.87, 5.605, 8.513], [2.647, 4.184, 8.523], [4.549, 8.046, 6.536], [10.038, 4.964, 7.509], [7.095, 2.705, 9.714], [5.659, 5.934, 11.106], [5.64, 7.083, 9.98], [0.224, 9.252, 5.733], [7.09, 7.85, 9.985], [6.677, 8.81, 7.648], [0.878, 0.386, 12.792], [1.114, 0.074, 6.186], [10.056, 5.0, 5.878], [2.691, 8.866, 8.439], [0.391, 0.531, 7.554], [0.02, 5.416, 12.635], [2.594, 3.009, 11.472], [0.072, 7.45, 7.853], [1.223, 1.496, 5.405], [10.115, 5.837, 10.01], [1.19, 3.312, 14.519], [8.544, 4.627, 5.374], [3.25, 9.141, 9.957], [0.797, 4.043, 5.398], [1.026, 2.804, 11.693], [3.434, 2.932, 5.689], [7.408, 10.286, 10.152], [5.918, 7.465, 7.167], [4.088, 4.281, 7.788], [10.306, 6.548, 5.396], [5.838, 5.992, 13.66], [8.363, 1.619, 7.739], [0.286, 5.98, 8.534], [8.883, 3.775, 11.081], [2.669, 10.062, 6.239], [6.654, 5.519, 12.372], [9.507, 0.617, 8.362], [7.537, 9.067, 8.994], [5.611, 6.534, 8.459], [2.092, 7.518, 6.226], [8.942, 9.605, 8.466], [4.738, 3.371, 6.592], [8.445, 1.492, 11.953], [9.77, 1.089, 9.876], [7.131, 2.637, 8.129], [1.788, 3.089, 7.651], [0.706, 8.196, 12.966], [5.706, 2.26, 7.362], [6.842, 6.506, 6.23], [8.137, 6.115, 12.026], [3.474, 1.672, 11.795], [8.768, 0.254, 10.944], [5.866, 9.784, 13.988], [4.25, 7.87, 10.317], [5.113, 8.621, 14.872], [5.043, 9.951, 12.552], [5.975, 1.711, 11.583], [1.941, 9.293, 10.884], [0.768, 9.468, 12.063], [9.474, 5.259, 11.456], [1.808, 2.898, 6.014], [3.081, 8.616, 6.873], [8.964, 3.233, 14.04], [1.632, 9.238, 22.487], [2.624, 3.272, 18.0], [5.132, 9.236, 22.483], [5.186, 10.628, 18.819], [-0.079, 0.872, 18.172], [8.4, 5.407, 18.747], [3.383, 2.838, 22.05], [1.475, 5.476, 18.791], [3.59, 1.647, 18.32], [6.406, 2.986, 15.97], [4.385, 2.863, 14.292], [3.385, 4.308, 20.659], [6.884, 4.306, 20.668], [4.667, 6.732, 15.375], [1.641, 6.795, 22.432], [-0.13, 9.827, 16.984], [-0.118, 4.31, 20.671], [6.881, 2.834, 22.054], [3.101, 6.194, 14.132], [4.18, 1.369, 16.456], [8.631, 6.794, 22.439], [6.875, 1.257, 18.362], [10.086, 4.624, 18.008], [3.602, 7.105, 17.151], [6.398, 6.13, 16.526], [5.389, 2.789, 18.426], [1.636, 3.986, 22.479], [6.886, 1.581, 20.468], [8.735, 9.679, 15.61], [3.39, 6.836, 20.473], [-0.126, 1.584, 20.473], [9.117, 7.715, 14.918], [5.135, 5.425, 20.956], [-0.12, 9.556, 20.674], [6.885, 6.834, 20.477], [8.683, 4.585, 16.319], [3.38, 9.556, 20.667], [8.63, 3.985, 22.487], [2.936, 4.18, 14.457], [6.623, 4.348, 17.733], [3.383, 8.087, 22.06], [3.346, 5.156, 18.041], [-0.118, 8.089, 22.067], [8.632, 5.426, 20.963], [5.826, 0.793, 14.575], [5.133, 1.542, 22.419], [6.882, 8.086, 22.064], [3.381, 1.581, 20.468], [8.633, 0.329, 18.931], [6.884, 9.553, 20.669], [5.133, 6.792, 22.433], [0.009, 2.079, 13.435], [-0.12, 2.838, 22.057], [7.986, 2.916, 18.11], [5.133, 0.17, 20.95], [-0.116, 6.837, 20.482], [8.63, 9.237, 22.491], [1.63, 0.173, 20.956], [5.129, 3.984, 22.48], [8.45, 6.727, 16.405], [7.67, 0.708, 16.555], [3.25, 4.184, 12.398], [7.856, 8.475, 17.112], [1.63, 1.546, 22.424], [8.63, 0.173, 20.957], [8.538, 2.524, 15.851], [1.635, 5.426, 20.957], [1.794, 0.398, 18.757], [8.628, 1.543, 22.43], [-0.149, 6.333, 17.037], [5.191, 5.424, 18.825], [5.844, 8.022, 18.45], [9.982, 4.754, 14.307], [4.262, 10.423, 10.104], [3.931, 4.756, 16.155], [-0.201, 2.63, 17.208], [5.007, 3.042, 12.588], [9.343, 7.734, 13.048], [1.269, 8.017, 18.06], [4.028, 6.009, 12.402], [9.674, 9.523, 11.428], [10.326, 2.828, 10.312], [1.37, 6.612, 13.213], [9.637, 0.954, 14.926]]}, "run_times": ["melt and quench of 2 cells with the learned potential PET-MAD, 64 runs (157 atoms): 3,216 to 5,076 s each on 4 vCPUs (AMD EPYC).", "r²SCAN relaxation, 128 runs (157 atoms): 80 to 782 s each on 16 vCPUs (AMD EPYC, Intel Xeon).", "HSE06 single point, 4 runs (157 atoms): 375 to 654 s each on 16 vCPUs (AMD EPYC)."]}